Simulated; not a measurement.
{"formula": "Pt4GaSb", "space_group": "P4/mmm", "property": "plasma frequency and Fermi velocity", "method": {"name": "r²SCAN", "program": "The DFT code and BoltzTraP2 26.3.1", "known_error": "In our tests on 28 metals, its plasma frequencies missed the measured ones by 13% in the median and were mostly too high, most of all in the magnets Fe and FeSn, at 1.7 and 2.6 times the measured."}, "notes": ["BoltzTraP2 interpolated the bands from 1170 irreducible k-points. The sums over the Fermi surface are at 300 K, without spin–orbit coupling. The plasma frequency is Drude's, unscreened. All electrons are taken to have one mean free path λ, which isn't calculated. Correlations that make electrons heavier are left out."], "structure": {"cell": {"a": 3.984, "c": 6.767}, "sites": [["Pt", "4i", 0, 0.5, 0.2331], ["Ga", "1a", 0, 0, 0], ["Sb", "1d", 0.5, 0.5, 0.5]], "relaxed_in": "r²SCAN", "starting_structure": "a calculated one from the Alexandria database"}, "values": {"plasma_frequency_eV": 6.79, "rms_fermi_velocity_1e5_m_per_s": 10.5, "resistivity_times_mean_free_path_1e-16_ohm_m2": 11.7, "lowest_plasma_frequency_eV": 6.08, "highest_plasma_frequency_eV": 8.02, "resistivity_times_mean_free_path_along_best_axis_1e-16_ohm_m2": 8.68, "resistivity_times_mean_free_path_along_worst_axis_1e-16_ohm_m2": 14.2}, "ground_state": {"method": "r²SCAN", "program": "dft", "energy_above_hull_meV_per_atom": 28, "magnetic_order": "none"}, "notes_on_the_results": {"notes": ["The plasma frequency is 6.08 eV in the ab plane and 8.02 along c, with a root mean square of 6.79. On their own k-mesh, these sums have 0.29 states per eV and atom at the Fermi level.", "The resistivity times λ is 14.2 × 10⁻¹⁶ Ω m² in the ab plane and 8.68 along c, with a harmonic mean of 11.7."]}, "run_times": {"this_property": ["r²SCAN single point with band energies, 5 runs (6 atoms, 392 k-points): from 9 s (bands at 75 k-points) to 24 s (bands at 320 k-points) on 4 vCPUs (AMD EPYC), summing to 79 s.", "r²SCAN single point with band energies, 2 runs (6 atoms, 392 k-points): 9 s (bands at 450 k-points) and 14 s (bands at 1,170 k-points) on 16 vCPUs (AMD EPYC).", "BoltzTraP2, band interpolation and Boltzmann transport, 4 runs (6 atoms): from 12 s (5 bands, 75 irreducible k-points) to 17 s (6 bands, 1,170 irreducible k-points) on 4 vCPUs (AMD EPYC), summing to 55 s.", "Together these used 15 vCPU-minutes."]}}